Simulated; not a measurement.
{"formula": "Ta2VRh", "space_group": "Ama2", "property": "electric field gradients and quadrupole couplings", "method": {"name": "r²SCAN", "program": "dft", "known_error": "In our tests on 74 crystals, 83 quadrupole couplings of various elements lay typically 10% from the measured ones, and within 25% four times in five, though small ones can be far off."}, "notes": ["The gradients are for atoms at rest. Vzz is the tensor's principal value of largest size. A coupling is the size of eQVzz/h, for the isotope's tabulated quadrupole moment Q (Stone, IAEA, INDC(NDS)-0833, 2021). A site's number counts its element's sites in the structure's order.", "Spin–orbit coupling is left out, which can move the gradients at and beside Ta. In our tests it moved some heavy elements' by next to nothing, and Bi's in Bi₂Se₃ by over half."], "caution": "Some of these results are doubtful; see the notes after them.", "structure": {"cell": {"a": 5.082, "b": 7.075, "c": 7.044}, "sites": [["Ta", "4a", 0, 0, 0], ["Ta", "4b", 0.25, 0.1245, 0.382], ["V", "4b", 0.25, 0.3745, 0.1314], ["Rh", "4b", 0.25, 0.2497, 0.754]], "relaxed_in": "r²SCAN", "starting_structure": "a calculated one from the Open Quantum Materials Database"}, "values": {"sites": {"Ta1": {"Vzz_1e21_V_per_m2": 21.8, "asymmetry": 0.01, "isotope": "181Ta", "quadrupole_coupling_size_MHz": 1670, "highest_NQR_line_MHz": 358}, "Ta2": {"Vzz_1e21_V_per_m2": 20.6, "asymmetry": 0.4, "isotope": "181Ta", "quadrupole_coupling_size_MHz": 1576, "highest_NQR_line_MHz": 332}, "V": {"Vzz_1e21_V_per_m2": -1.05, "asymmetry": 0.86, "Vzz_axis": "at 68° to its shortest bond (to Ta)", "isotope": "51V", "quadrupole_coupling_size_MHz": 1.32, "highest_NQR_line_MHz": 0.26}, "Rh": {"Vzz_1e21_V_per_m2": -1.81, "asymmetry": 0.14}}}, "ground_state": {"method": "r²SCAN", "program": "dft", "energy_above_hull_meV_per_atom": 34, "magnetic_order": "none"}, "notes_on_the_results": {"notes": ["By Löwdin's projections, V's d orbitals hold 3.90 electrons, and dxy + dx²−y² − (dxz + dyz)/2 − dz² is +0.11, with z along the axis of Vzz. These counts move charge from anions to cations, so they compare only between sites with like neighbours, and to about 0.03 electron. A positive imbalance makes Vzz more positive, but uneven p orbitals, which aren't counted, often outweigh it.", "At Ta1, Ta2 and Rh, a coarser mesh of k-points may change the gradient by up to a quarter, or by 0.04 × 10²¹ V/m² where it is small.", "Where the asymmetry is near 1, Vzz's sign and axis say little."]}, "run_times": {"this_property": ["r²SCAN single point with electric field gradients, 2 runs (8 atoms): 18 s (1,458 k-points) and 54 s (3,200 k-points) on 16 vCPUs.", "r²SCAN single point (8 atoms, 700 k-points): 70 s on 4 vCPUs (Intel Xeon).", "Together these used 24 vCPU-minutes."]}}